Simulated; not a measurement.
{"step": "Ni(CH2CHCH2)* → Ni* + CH2CHCH2*", "covered_by": "Ni*, 18 in the cell, or 15.6 a nm²", "face": "NiSi₂(111)", "about": "Part of a network of reactions for the thermal atomic layer deposition of NiSi2 on itself. The slab was cut from the crystal at rev-vdW-DF2's lattice (a = 5.437 Å), and is 10.9 Å thick, with its lowest 50% of atoms held and Si outermost. In rev-vdW-DF2 it had the lowest surface energy of 18 endings of 9 low-index faces that aren't polar, each in its smallest cell, at chemical potentials midway between those of the film's equilibria with its two neighbouring solids. In rev-vdW-DF2's tests of this slab with Cl, CO and an adatom, a finer k-mesh than the energies' moved an energy of adsorption by up to 0.02 eV (2.5%), a wider cell (where the site was the same) by 0.009 eV (1.1%), and more held layers by 0.01 eV (1.2%), where the percentages are of those energies' mean size.", "method": "Plane-wave PAW DFT in our DFT code. rev-vdW-DF2 made the structures and vibrations, from starts that learned potentials proposed, and r²SCAN+rVV10, optB88-vdW and RPBE are single points on those structures. optB88-vdW is close kin to rev-vdW-DF2, so their agreement shows little. RPBE has no dispersion, so it binds large fragments too weakly, to the slab and to each other. A star marks what is adsorbed. Energies are electronic, with no zero-point energy unless they say so. PET-MAD ran with D3 dispersion. The slab is Ni36Si72, with its lowest 54 atoms held, in a cell of 1.15 nm² by 30 Å, with a dipole correction. Its k-mesh is 2×2 shifted for structures and 3×3 shifted for energies, which are extrapolated from a Gaussian smearing of 0.2 eV. Each energy had a search for lower electronic states. rev-vdW-DF2's also tested for a magnet, and the other methods have spin only where it found one. But r²SCAN+rVV10, which favours magnets, was tried with spin on this layer in any case. In a bond or a structure the slab's atoms are marked (s) and the layer's (l), and z is from the slab's highest atom under the layer alone. Atoms count as bonded within 1.22 times the sum of their covalent radii plus 0.1 Å, and hollows of different stacking aren't told apart. Wavenumbers are with the slab held still, so by the reduced mass the stretch of a bond to one of its atoms is too low, by up to about half where that atom is much the lighter. The layer is held still too, so the stretch of a heavy atom's bond to one of its light atoms can be several times too low. The layer serves as the surface. Its atoms stay near their places in the lowest arrangement found in which all touch the slab, and none of the slab's moves by over about 1.8 Å. Each energy is taken against that layer alone. Whatever the equation names is added to the whole layer. Whether such a layer would form, or last at a process's temperature, isn't tested here. Each reactant and product is at its lowest found, in a cell of its own with the whole layer.", "the_layer_alone_in_rev-vdW-DF2": {"copies_by_their_bonds": {"Ni to 3 Ni and 4 Si": 9, "Ni to 1 Ni and 3 Si": 9}, "contacts_of_bonding_length_between_copies": {"Ni–Ni": 27}, "it_rebuilds_the_face": "It moves atoms of the slab by up to about 1.4 Å."}, "search": "The learned potential PET-MAD began 32 scans, and refined the lowest. DFT tried 3 of its lowest paths, and a lower one may exist. Moves between sites are taken to be faster than the step.", "known_errors": ["Against 15 barriers of small molecules on Ru, Rh, Ir and NiAl, derived from measurements (three are those of functionals that match molecular beams, one of them RPBE), the mean absolute error was 0.41 eV (46% of the mean size) in rev-vdW-DF2, 0.50 (55%) in r²SCAN+rVV10, 0.35 (39%) in optB88-vdW and 0.16 (18%) in RPBE. On average rev-vdW-DF2 put the 7 from the gas 0.56 eV (77%) too low, the 5 splittings on the surface 0.29 eV (31%) too low and the 3 recombinations 0.28 eV (22%) too high. In rev-vdW-DF2, 29 differences between them of over 0.2 eV (0.87 on average) were 58% off, and 86% had the right sign. So rev-vdW-DF2 missed our pass mark (0.2 eV and 25%, with differences under 50% off and 85% right in sign). RPBE met it. Trends between faces are barely tested. No measured case had a halogen, a precursor or a large ligand, or was on Mo or a silicide.", "In all 26 whole reactions that were checked against tabulated enthalpies (of metal halides, carbonyls and RuO₄), all four methods put the way from the gaseous precursor to the film too far uphill, by a mean 1.6 to 1.9 eV a molecule (47% to 57% of the mean size). Their spread doesn't show this error, and how it's shared among the steps is unknown.", "That check is of clean faces. Among spectators only two values were checked, water's binding among O on Ru and CO's barrier to burning among O on Rh (with 0.44 of a layer, against the measured 0.5), and the mean absolute error was 0.18 eV (20% of the mean size) in rev-vdW-DF2, 0.33 (37%) in r²SCAN+rVV10, 0.18 (21%) in optB88-vdW and 0.27 (30%) in RPBE. These are too few for a pass.", "A lower arrangement may exist. A fragment that is no step's reactant has seldom had such a start.", "Of 161 random states and tops on covered faces, a search twice as long from another seed found one lower by over 0.1 eV for 29 (18%), by 1.12 eV at most, and only a higher one for 25. It found one for 1 of the 2 that had none.", "In 14 random cases with no spin in the narrower cells, VASP's r²SCAN+rVV10 gave the saddles' heights over their two ends within 0.008 eV of this program's on average (1.0% of their mean size), and 0.04 eV at worst."], "outcome": "The top is a saddle that was converged on DFT's forces, with a negative curvature along its mode. DFT relaxations from its two sides gave the structures before and after it. Those could stop at 0.05 eV/Å, so either may be a shelf and no true minimum. It's the highest point of a path of several stages, not all of which DFT followed.", "top_above_the_reactants_eV": {"covered": {"rev-vdW-DF2": 1.14, "r²SCAN+rVV10": 1.18, "optB88-vdW": 1.2, "RPBE": 1.42, "range": "0.28 eV, 23% of their mean size (0.06 eV without RPBE)"}, "clean": {"rev-vdW-DF2": 0.88, "r²SCAN+rVV10": 0.98, "optB88-vdW": 0.82, "RPBE": 0.82}}, "top_above_the_products_eV": {"covered": {"rev-vdW-DF2": 0.55, "r²SCAN+rVV10": 0.59, "optB88-vdW": 0.6, "RPBE": 0.68, "range": "0.13 eV, 21% of their mean size (0.05 eV without RPBE)"}, "clean": {"rev-vdW-DF2": 0.6, "r²SCAN+rVV10": 0.67, "optB88-vdW": 0.58, "RPBE": 0.52}}, "reaction_energy_eV": {"covered": {"rev-vdW-DF2": 0.58, "r²SCAN+rVV10": 0.58, "optB88-vdW": 0.6, "RPBE": 0.74, "range": "0.16 eV, 26% of their mean size (0.02 eV without RPBE)", "signs": "agree"}, "clean": {"rev-vdW-DF2": 0.27, "r²SCAN+rVV10": 0.3, "optB88-vdW": 0.24, "RPBE": 0.3}}, "rise_of_the_top_from_the_clean_face_eV": {"rev-vdW-DF2": 1.04, "r²SCAN+rVV10": 1.03, "optB88-vdW": 1.13, "RPBE": 1.4, "range": "0.37 eV, 32% of their mean size (0.10 eV without RPBE)", "signs": "agree"}, "rates": {"about": "By transition-state theory, at kT/h over the highest in free energy of the top and the two sides, with no tunnelling, diffusion or count of equivalent paths. Where two fragments meet, a constant is per site, and is to be multiplied by both coverages. The adsorbate's atoms vibrate harmonically on a rigid slab, with imaginary modes and those under 50 cm⁻¹ raised to that, which understates the entropy of what is loosely bound. They leave out the layer's own vibrations and the entropy of its arrangements.", "°C": [200, 300, 400], "forward": {"rev-vdW-DF2_zero_point_change_to_the_top_eV": -0.04, "rev-vdW-DF2_prefactor_over_the_top_at_300_°C_per_s": "6.2e+11", "log10_rate_constant_per_s": {"rev-vdW-DF2": [0.1, 2.1, 3.6], "r²SCAN+rVV10": [-0.3, 1.8, 3.3], "optB88-vdW": [-0.6, 1.6, 3.1], "RPBE": [-2.9, -0.3, 1.5], "range": [3.0, 2.4, 2.1], "range_without_RPBE": [0.7, 0.5, 0.5]}}, "backward": {"rev-vdW-DF2_zero_point_change_to_the_top_eV": -0.02, "rev-vdW-DF2_prefactor_over_the_top_at_300_°C_per_s": "1.8e+12", "log10_rate_constant_per_s": {"rev-vdW-DF2": [6.6, 7.6, 8.3], "r²SCAN+rVV10": [6.2, 7.3, 8.0], "optB88-vdW": [6.1, 7.2, 8.0], "RPBE": [5.3, 6.5, 7.4], "range": [1.3, 1.1, 0.9], "range_without_RPBE": [0.5, 0.4, 0.3]}}}, "in_rev-vdW-DF2": {"apart": {"Ni(CH2CHCH2)*": "Ni to 4 Ni and 3 Si; C to 1 Ni", "Ni*": "Ni to 4 Ni and 3 Si", "CH2CHCH2*": "C to 1 Ni (×3)"}, "along_the_path": {"before": {"eV_against_the_top_on_the_structures_mesh": -0.43, "parting_Ni1–C2_Å": 2.02, "bonded": "Ni to 3 Ni and 1 Si; C to 1 Ni (×3)"}, "top": {"eV_against_the_top_on_the_structures_mesh": 0.0, "parting_Ni1–C2_Å": 3.35, "bonded": "Ni to 3 Ni and 1 Si; C to 1 Ni and 1 Si; C to 1 Ni (×2)"}, "after": {"eV_against_the_top_on_the_structures_mesh": -0.01, "parting_Ni1–C2_Å": 3.44, "bonded": "Ni to 3 Ni and 1 Si; C to 1 Ni and 1 Si; C to 1 Ni (×2)"}}, "at_the_top": {"bonds_to_the_slab_Å": {"Ni1–Si(s)": [2.17], "Ni1–Ni(l)": [2.32, 2.37, 2.45], "C2–Ni(l)": [2.18], "C2–Si(s)": [2.23], "C5–Ni(l)": [2.15], "C7–Ni(l)": [2.08]}, "own_bonds_Å": {"C2–H3": 1.12, "C2–H4": 1.1, "C2–C5": 1.48, "C5–H6": 1.1, "C5–C7": 1.39, "C7–H8": 1.09, "C7–H9": 1.09}, "bader_charge_e": -0.62, "bader_charges_e": {"Ni1": -0.23, "C2": -0.36, "H3": 0.03, "H4": 0.03, "C5": -0.08, "H6": 0.04, "C7": -0.13, "H8": 0.04, "H9": 0.04}, "work_function_eV": {"the_layer_alone": 4.96, "with_it": 4.5}, "wavenumbers_cm-1": "81 121 124 152 160 217 245 309 384 424 514 682 847 885 902 934 980 1146 1229 1326 1384 1481 2790 2984 3021 3031 3120", "structure_Å": "Ni1 0.00 0.00 1.54; C2 -1.44 -2.95 2.23; H3 -0.56 -2.41 2.66; H4 -1.41 -3.99 2.60; C5 -2.71 -2.24 2.49; H6 -2.62 -1.16 2.64; C7 -3.94 -2.85 2.72; H8 -4.76 -2.27 3.16; H9 -4.01 -3.94 2.81; Si(s) -0.07 -0.14 -0.62; Ni(l) -1.91 0.95 0.50; Ni(l) 1.84 0.97 0.53; Ni(l) -0.08 -2.28 0.66; Si(s) -1.93 -3.44 0.12; Ni(l) -3.91 -2.32 0.71"}}, "notes": ["The equation's Ni* is a further atom on the whole layer, which is often bound more weakly than the layer's own, and its coverage isn't the layer's.", "On the clean face, the saddle's mode hardly changes the reacting Ni–C distance, so it's mainly another motion, such as a turn, a slide or an approach to the slab.", "The two faces' tops are bound in unlike ways, so their difference includes a change of path."], "doubts": ["Some of these results are doubtful; see the notes after them."], "notes_on_the_results": {"doubts": ["On a rigid slab the saddle has no imaginary mode, so its lowest one is left out of the rates."]}, "run_times": ["a search for a fragment's layers with the learned potential PET-MAD (135 atoms): 3,081 s on 16 vCPUs (AMD EPYC).", "anneals by molecular dynamics, and relaxations with a learned potential, and not DFT (126 atoms): 50 s on one shared H100.", "relaxations with a learned potential, and not DFT (126 atoms): 1 s on one shared H100.", "rev-vdW-DF2 relaxation of a slab in our DFT code, 3 runs (126 atoms): 149 to 209 s each on 16 vCPUs (AMD EPYC, Intel Xeon).", "rev-vdW-DF2 single point on a slab in our DFT code, with a search for lower electronic states, 4 runs (126 to 135 atoms): 41 to 1,296 s each on 16 vCPUs (AMD EPYC, Intel Xeon).", "a search for a fragment's poses with the learned potential PET-MAD (135 atoms): 928 s on 16 vCPUs (AMD EPYC).", "a search for a step's saddles with the learned potential PET-MAD (135 atoms): 3,013 s on 16 vCPUs (AMD EPYC).", "rev-vdW-DF2 search for a saddle and its ends in our DFT code, with the learned potential PET-MAD choosing the steps (135 atoms): 6,185 s on 16 vCPUs (AMD EPYC).", "r²SCAN+rVV10 single point on a slab in our DFT code, with a search for lower electronic states, 2 runs (126 to 135 atoms): 336 to 452 s each on 16 vCPUs (AMD EPYC, Intel Xeon).", "optB88-vdW single point on a slab in our DFT code, with a search for lower electronic states, 2 runs (126 to 135 atoms): 110 to 140 s each on 16 vCPUs (Intel Xeon).", "RPBE single point on a slab in our DFT code, with a search for lower electronic states, 2 runs (126 to 135 atoms): 60 to 106 s each on 16 vCPUs (AMD EPYC, Intel Xeon).", "r²SCAN+rVV10 single point on a slab in our DFT code, with a search for lower electronic states, 2 runs (126 to 135 atoms): 729 to 1,092 s each on 32 vCPUs (Intel Xeon).", "rev-vdW-DF2 force constants of an adsorbate by finite differences in our DFT code, 2 runs (135 atoms): 825 to 865 s each on 16 vCPUs (AMD EPYC, Intel Xeon)."]}